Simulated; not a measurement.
{"formula": "Sc3CuC4", "space_group": "Immm", "property": "electric field gradients and quadrupole couplings", "method": {"name": "r²SCAN", "program": "dft", "known_error": "In our tests on 74 crystals, 83 quadrupole couplings of various elements lay typically 10% from the measured ones, and within 25% four times in five, though small ones can be far off."}, "notes": ["The gradients are for atoms at rest. Vzz is the tensor's principal value of largest size. A coupling is the size of eQVzz/h, for the isotope's tabulated quadrupole moment Q (Stone, IAEA, INDC(NDS)-0833, 2021). A site's number counts its element's sites in the structure's order."], "caution": "Some of these results are doubtful; see the notes after them.", "structure": {"cell": {"a": 3.388, "b": 4.466, "c": 12.116}, "sites": [["Sc", "2a", 0, 0, 0], ["Sc", "4j", 0.5, 0, 0.3141], ["Cu", "2c", 0.5, 0.5, 0], ["C", "8l", 0, 0.342, 0.3702]], "relaxed_in": "r²SCAN", "starting_structure": "a calculated one from the Alexandria database"}, "values": {"sites": {"Sc1": {"Vzz_1e21_V_per_m2": -1.61, "asymmetry": 0.19, "isotope": "45Sc", "quadrupole_coupling_size_MHz": 8.58, "highest_NQR_line_MHz": 1.83}, "Sc2": {"Vzz_1e21_V_per_m2": -1.36, "asymmetry": 0.77, "isotope": "45Sc", "quadrupole_coupling_size_MHz": 7.23, "highest_NQR_line_MHz": 1.45}, "Cu": {"Vzz_1e21_V_per_m2": 2.58, "asymmetry": 0.58, "Vzz_axis": "along a", "isotope": "63Cu", "quadrupole_coupling_size_MHz": 13.7, "highest_NQR_line_MHz": 7.24}, "C": {"Vzz_1e21_V_per_m2": -1.85, "asymmetry": 0.32}}}, "ground_state": {"method": "r²SCAN", "program": "dft", "energy_above_hull_meV_per_atom": 49, "magnetic_order": "none"}, "notes_on_the_results": {"notes": ["By Löwdin's projections, Cu's d orbitals hold 9.56 electrons, and dxy + dx²−y² − (dxz + dyz)/2 − dz² is −0.03, with z along the axis of Vzz. These counts move charge from anions to cations, so they compare only between sites with like neighbours, and to about 0.03 electron. A positive imbalance makes Vzz more positive, but uneven p orbitals, which aren't counted, often outweigh it.", "At Sc1, Sc2 and C, a coarser mesh of k-points may change the gradient by up to a quarter, or by 0.04 × 10²¹ V/m² where it is small."]}, "run_times": {"this_property": ["r²SCAN single point with electric field gradients, 2 runs (8 atoms): 10 s (2,160 k-points) and 16 s (4,608 k-points) on 16 vCPUs (AMD EPYC).", "r²SCAN single point (8 atoms, 960 k-points): 19 s on 4 vCPUs (AMD EPYC).", "Together these used 8.2 vCPU-minutes."]}}